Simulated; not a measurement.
{"material": "amorphous SiO₂/largely crystalline HfO₂ with an oxide layer of 50% Dy and 50% Li", "family": "dipole layers between amorphous silica and largely crystalline hafnia", "design": {"dopant": "Li", "codopant": "Dy", "share": 50}, "added_cations_1e14_per_cm2": {"Dy": 3.63, "Li": 3.63}, "method": "Learned potentials made this structure. NEP89 quenched the two films, and PET-MAD relaxed them, and then, with every mass set to 25 u, melted the middle of the stack at 5000 K, held it at 3200 K for 4.5 ps, cooled it to 1400 K in 9 ps and then to 100 K, and relaxed it. r²SCAN in our DFT code at 500 eV (PAW, Γ point, dipole correction) then relaxed it for up to 12 steps, towards 0.12 eV/Å. Atoms tagged 0 stayed where the potentials put them, and those tagged 2 moved as one body. The undoped stacks' and crystalline oxides' values were calculated beforehand in our DFT code, with the same PAW files. A threshold shift is the vacuum step of a blank, which is the same stack with a layer of HfO₂, less this stack's. The learned potential is poor for open 4f shells, so it melted Y in place of Dy, and only the DFT relaxation tells the two apart. There Dy is trivalent, with its 4f electrons held in the core, so their levels are left out of the gap.", "check_against_measurements": "This method missed its check: for six elements, differences between mean shifts were 0.32 V off, where 0.25 was allowed and predicting no change gives 0.44. That supports a large change's direction, and not its size. The other quantities are unchecked. Measured with Dy alone, in other stacks: about −0.25 V from a 1 nm cap, of which an unknown share reached the interface (Van Elshocht et al., Journal of Vacuum Science and Technology B 27, 209, 2009). No measured shift was compared for Li.", "limits": "There is no silicon channel, gate metal or fixed charge, and the layer was put at the interface by hand. The potentials have no explicit long-range electrostatics. PET-MAD's energies favour large dipoles more than r²SCAN's do, so it probably exaggerates differences between layers. The slab's free faces can set its gap. The melt's height is fixed by an assumed volume for each oxide, which the added thickness mostly repeats.", "note": "This is one small glass. Its step scatters from glass to glass by 0.6 to 1.2 V, depending on the layer, so only the mean of many is a prediction. A state's shares are as our DFT code divides it among the atoms, and another division would give other shares.", "caution": "Some of these results are doubtful; see the notes after them.", "zero_of_the_shifts": "The blank only adds HfO₂ to HfO₂, which should shift nothing, yet its vacuum step lies 0.26 ± 0.05 V from that of the stack with no layer, for an unknown cause. So the zero of these shifts is unsure by about that much, and those from the blank were mostly more negative than the measured ones.", "threshold_shift_of_all_cells_V": {"mean": -0.614, "standard_error": 0.071, "cells": 128, "mean_from_the_stack_with_no_layer": -0.349}, "r2SCAN": {"vacuum_step_hafnia_less_silica_eV": -0.565, "slab_gap_eV": 4.183, "highest_filled_state_shares": {"O": 0.94, "Si": 0.0, "Hf": 0.04, "Li": 0.01, "Dy": 0.01}, "lowest_empty_state_shares": {"O": 0.4, "Si": 0.0, "Hf": 0.6, "Li": 0.0, "Dy": 0.0}, "threshold_shift_V": -0.169, "largest_force_left_eV_per_angstrom": 0.1, "dopants": {"Dy": {"effective_coordination_number": 4.54, "oxygen_bond_angstrom": 2.199, "share_of_its_oxygens_on_Si": 0.31, "share_of_its_oxygens_on_Hf": 0.69}, "Li": {"effective_coordination_number": 3.23, "oxygen_bond_angstrom": 1.917, "share_of_its_oxygens_on_Si": 0.5, "share_of_its_oxygens_on_Hf": 0.58}}, "Si_O_Si_bridges": 43, "oxygens_on_one_Si": 10, "O_O_bonds": 0}, "structure_from_the_learned_potentials": {"cell_angstrom": [10.5, 10.5, 28.0], "elements": "O O Si O O O O O O O Si O O O Si Si O O Si Si O O Si Si O O Si O Si Si O Si Si Si Si Si O Si Si O Si O Si O O O O O Si O O O O O O Si O O O O O O O Si O O Si O O O O O O Hf Hf Hf O O O Hf O O O O O Hf O O O Hf Hf Hf O O O Hf O O O O O Hf O O O O O O O Hf O O O O Hf O Hf O O Hf Hf O O O Hf O O O O O Hf O Hf Hf Hf Hf O Hf O O O Hf O Hf Li Dy O Li Dy Dy O O O O O Li O Li Dy O", "tags": "1010001011010010111101101000001110001111111110101111000010000010000101112211222121112211111212222121121221212212111112122111222222211112111222211111111111111111", "positions_angstrom": [[8.58, 8.938, 9.853], [10.096, 2.97, 5.931], [0.317, 0.699, 10.955], [10.276, 7.886, 8.054], [8.275, 9.634, 7.411], [0.673, 5.413, 7.173], [8.056, 4.005, 10.326], [6.567, 9.819, 5.266], [1.0, 6.213, 9.673], [1.466, 7.058, 12.199], [7.968, 6.648, 6.28], [9.503, 6.51, 11.407], [10.433, 0.871, 7.476], [6.603, 4.826, 8.272], [7.946, 6.758, 11.748], [10.237, 1.318, 5.921], [0.805, 3.032, 14.221], [5.762, 1.983, 11.125], [6.747, 0.986, 10.359], [0.575, 6.087, 11.276], [8.426, 7.992, 5.424], [3.472, 0.408, 9.894], [4.819, 3.257, 11.493], [3.906, 7.888, 7.83], [0.575, 4.547, 12.013], [9.047, 0.356, 5.297], [1.273, 0.52, 8.307], [5.052, 3.951, 6.451], [8.095, 9.594, 5.798], [8.754, 8.41, 8.363], [5.465, 4.513, 10.714], [4.438, 9.662, 10.318], [3.245, 1.961, 9.554], [2.573, 0.771, 5.767], [4.541, 2.48, 6.901], [5.128, 10.182, 5.931], [1.526, 0.952, 11.947], [10.296, 4.071, 13.409], [8.516, 9.498, 11.352], [7.864, 8.334, 12.244], [6.789, 4.952, 9.888], [4.132, 9.296, 11.841], [0.519, 1.81, 15.338], [3.331, 2.956, 10.821], [8.805, 3.474, 13.428], [2.347, 10.496, 7.202], [5.926, 10.19, 9.846], [4.578, 6.407, 7.681], [8.872, 2.833, 9.545], [9.928, 1.98, 10.486], [7.116, 6.463, 10.384], [7.692, 1.712, 9.243], [7.896, 7.128, 7.849], [5.435, 1.147, 6.613], [3.135, 2.264, 6.105], [9.962, 4.317, 6.893], [7.698, 0.379, 11.552], [4.354, 2.448, 8.508], [2.32, 7.533, 7.591], [6.473, 6.124, 5.923], [8.878, 5.3, 6.17], [1.109, 0.936, 5.086], [4.063, 8.421, 9.34], [0.96, 6.769, 8.067], [9.624, 3.639, 8.34], [4.681, 8.892, 6.816], [5.628, 5.337, 7.074], [1.789, 1.981, 8.866], [3.78, 10.468, 5.007], [10.016, 9.972, 11.802], [10.034, 5.415, 14.31], [0.786, 10.257, 9.653], [5.817, 5.746, 20.982], [7.072, 2.244, 22.564], [7.866, 5.165, 14.608], [6.154, 2.313, 18.83], [8.54, 5.748, 21.169], [5.818, 2.244, 20.981], [5.78, 0.495, 22.938], [3.305, 7.537, 17.606], [5.778, 7.501, 22.938], [4.396, 5.705, 17.525], [1.009, 8.891, 14.271], [7.002, 4.123, 18.566], [0.525, 3.996, 22.93], [9.657, 7.496, 21.457], [2.352, 1.934, 18.2], [7.148, 9.576, 17.371], [7.412, 6.708, 15.79], [3.344, 0.492, 16.948], [8.574, 0.508, 16.543], [7.074, 9.243, 22.564], [7.073, 0.975, 15.215], [3.293, 2.247, 21.178], [5.821, 9.241, 20.98], [9.655, 3.996, 21.456], [0.526, 0.496, 22.931], [9.724, 7.586, 19.327], [8.542, 9.245, 21.17], [4.564, 3.922, 19.383], [8.364, 9.114, 15.336], [4.404, 7.499, 21.468], [10.33, 0.547, 19.324], [8.222, 7.494, 22.987], [2.967, 3.996, 22.99], [4.578, 7.565, 19.353], [5.779, 3.998, 22.939], [1.71, 7.219, 18.765], [8.22, 3.996, 22.982], [1.817, 9.245, 22.563], [9.839, 4.016, 19.348], [0.525, 7.496, 22.931], [4.668, 9.033, 17.133], [4.95, 0.417, 19.276], [5.912, 5.669, 18.88], [9.847, 9.441, 17.301], [0.463, 2.405, 18.739], [0.568, 5.74, 20.974], [7.062, 7.313, 18.542], [1.818, 5.744, 22.562], [7.074, 5.746, 22.563], [1.536, 4.386, 18.127], [3.502, 3.801, 15.742], [7.743, 1.457, 18.124], [9.656, 0.497, 21.458], [3.29, 9.249, 21.178], [2.966, 0.497, 22.993], [3.291, 5.748, 21.176], [0.565, 2.244, 20.976], [8.222, 0.495, 22.985], [4.406, 0.497, 21.469], [2.248, 9.48, 17.769], [8.46, 7.839, 17.046], [0.552, 9.158, 18.837], [5.847, 9.135, 18.845], [4.407, 3.999, 21.466], [9.792, 0.917, 14.765], [3.377, 3.737, 17.662], [1.907, 1.087, 15.653], [0.567, 9.241, 20.976], [8.538, 2.245, 21.169], [1.819, 2.246, 22.562], [2.965, 7.496, 22.991], [0.228, 5.807, 18.741], [8.298, 1.71, 13.801], [2.001, 9.203, 12.483], [6.52, 4.037, 15.291], [9.837, 9.639, 14.262], [5.131, 2.485, 14.983], [0.908, 6.979, 15.02], [10.095, 6.536, 16.924], [4.4, 0.33, 15.237], [2.878, 6.942, 15.783], [4.49, 3.285, 13.032], [7.265, 5.929, 12.923], [2.297, 2.641, 12.582], [4.808, 2.13, 17.298], [4.198, 5.5, 15.559], [6.127, 9.492, 15.308], [10.263, 2.159, 16.805]]}, "structure_after_r2SCAN": {"cell_angstrom": [10.5, 10.5, 28.0], "elements": "O O Si O O O O O O O Si O O O Si Si O O Si Si O O Si Si O O Si O Si Si O Si Si Si Si Si O Si Si O Si O Si O O O O O Si O O O O O O Si O O O O O O O Si O O Si O O O O O O Hf Hf Hf O O O Hf O O O O O Hf O O O Hf Hf Hf O O O Hf O O O O O Hf O O O O O O O Hf O O O O Hf O Hf O O Hf Hf O O O Hf O O O O O Hf O Hf Hf Hf Hf O Hf O O O Hf O Hf Li Dy O Li Dy Dy O O O O O Li O Li Dy O", "tags": "1010001011010010111101101000001110001111111110101111000010000010000101112211222121112211111212222121121221212212111112122111222222211112111222211111111111111111", "positions_angstrom": [[8.643, 8.959, 9.848], [10.096, 2.97, 5.931], [0.353, 0.769, 10.957], [10.276, 7.886, 8.054], [8.275, 9.634, 7.411], [0.673, 5.413, 7.173], [8.052, 3.996, 10.33], [6.567, 9.819, 5.266], [1.099, 6.273, 9.632], [1.625, 7.252, 12.102], [7.968, 6.648, 6.28], [9.65, 6.614, 11.39], [10.433, 0.871, 7.476], [6.603, 4.826, 8.272], [8.084, 6.794, 11.751], [10.237, 1.318, 5.921], [1.373, 3.273, 14.041], [5.818, 2.041, 10.893], [6.804, 1.007, 10.199], [0.735, 6.237, 11.227], [8.426, 7.992, 5.424], [3.507, 0.39, 9.905], [4.909, 3.292, 11.388], [3.906, 7.888, 7.83], [0.889, 4.722, 11.869], [9.047, 0.356, 5.297], [1.273, 0.52, 8.307], [5.052, 3.951, 6.451], [8.095, 9.594, 5.798], [8.754, 8.41, 8.363], [5.474, 4.612, 10.663], [4.592, 9.695, 10.209], [3.26, 1.953, 9.568], [2.573, 0.771, 5.767], [4.541, 2.48, 6.901], [5.128, 10.182, 5.931], [1.609, 1.039, 11.876], [10.767, 4.265, 13.319], [8.556, 9.547, 11.339], [7.927, 8.374, 12.232], [6.834, 4.994, 9.88], [4.461, 9.365, 11.756], [1.133, 2.087, 15.195], [3.39, 2.963, 10.815], [9.289, 3.672, 13.356], [2.347, 10.496, 7.202], [5.995, 10.249, 9.584], [4.578, 6.407, 7.681], [8.897, 2.854, 9.545], [9.948, 2.037, 10.502], [7.232, 6.479, 10.398], [7.789, 1.717, 9.122], [7.896, 7.128, 7.849], [5.435, 1.147, 6.613], [3.135, 2.264, 6.105], [9.962, 4.317, 6.893], [7.663, 0.386, 11.442], [4.354, 2.448, 8.508], [2.32, 7.533, 7.591], [6.473, 6.124, 5.923], [8.878, 5.3, 6.17], [1.109, 0.936, 5.086], [4.093, 8.428, 9.328], [0.96, 6.769, 8.067], [9.624, 3.639, 8.34], [4.681, 8.892, 6.816], [5.628, 5.337, 7.074], [1.806, 1.97, 8.874], [3.78, 10.468, 5.007], [10.015, 10.1, 11.828], [10.56, 5.598, 14.245], [0.8, 10.276, 9.67], [6.507, 6.206, 20.733], [7.762, 2.704, 22.315], [8.436, 5.388, 14.613], [6.809, 2.787, 18.594], [9.23, 6.208, 20.92], [6.508, 2.704, 20.733], [6.47, 0.955, 22.69], [3.933, 7.973, 17.382], [6.468, 7.96, 22.689], [5.054, 6.166, 17.264], [1.55, 9.182, 14.084], [7.681, 4.579, 18.386], [1.215, 4.456, 22.681], [10.346, 7.956, 21.208], [3.012, 2.392, 17.986], [7.786, 9.982, 17.149], [8.005, 6.964, 15.736], [4.021, 0.91, 16.803], [9.176, 0.88, 16.371], [7.764, 9.702, 22.315], [7.699, 1.28, 14.996], [3.982, 2.707, 20.929], [6.51, 9.701, 20.731], [10.345, 4.456, 21.207], [1.216, 0.955, 22.682], [10.378, 8.02, 19.073], [9.232, 9.705, 20.921], [5.226, 4.399, 19.13], [8.948, 9.376, 15.122], [5.094, 7.959, 21.219], [10.972, 0.992, 19.081], [8.912, 7.954, 22.738], [3.657, 4.456, 22.741], [5.218, 8.009, 19.115], [6.469, 4.458, 22.69], [2.36, 7.654, 18.547], [8.909, 4.456, 22.733], [2.507, 9.705, 22.314], [10.523, 4.462, 19.109], [1.215, 7.956, 22.682], [5.312, 9.445, 16.914], [5.57, 0.862, 19.022], [6.574, 6.122, 18.625], [10.47, 9.856, 17.075], [1.133, 2.844, 18.514], [1.258, 6.2, 20.725], [7.712, 7.785, 18.387], [2.508, 6.204, 22.313], [7.764, 6.206, 22.314], [2.18, 4.834, 17.816], [4.182, 4.25, 15.505], [8.365, 1.868, 17.924], [10.345, 0.957, 21.209], [3.98, 9.708, 20.929], [3.656, 0.956, 22.744], [3.98, 6.208, 20.927], [1.255, 2.704, 20.727], [8.911, 0.954, 22.736], [5.096, 0.957, 21.22], [2.911, 9.914, 17.612], [9.092, 8.217, 16.853], [1.189, 9.598, 18.6], [6.487, 9.572, 18.619], [5.096, 4.458, 21.218], [10.415, 1.187, 14.623], [4.034, 4.196, 17.414], [2.546, 1.428, 15.494], [1.257, 9.701, 20.727], [9.228, 2.705, 20.92], [2.509, 2.705, 22.313], [3.654, 7.956, 22.742], [0.907, 6.238, 18.502], [8.902, 1.922, 13.686], [2.305, 9.36, 12.198], [7.283, 4.178, 15.426], [10.382, 9.929, 14.087], [5.776, 2.825, 14.82], [1.482, 7.238, 14.779], [10.744, 6.947, 16.685], [5.049, 0.739, 15.093], [3.436, 7.361, 15.579], [4.72, 3.277, 12.941], [7.513, 5.942, 12.965], [2.676, 2.579, 12.694], [5.442, 2.573, 17.081], [4.737, 5.984, 15.331], [6.731, 9.842, 15.116], [10.882, 2.529, 16.614]]}, "notes_on_the_results": {"known_limit": "Where our DFT code holds a lanthanide's 4f shell in the core, it uses pslibrary's PAW files with an added f projector. That projector was set by agreement with VASP, so a repeat in VASP isn't wholly independent. "}, "run_times": ["melt and quench of 2 cells with the learned potential PET-MAD, 64 runs (160 atoms): 2,082 to 7,195 s each on 4 vCPUs (AMD EPYC, Intel Xeon).", "r²SCAN relaxation in our DFT code, 128 runs (160 atoms): 103 to 866 s each on 16 vCPUs (AMD EPYC, Intel Xeon).", "HSE06 single point in our DFT code, 4 runs (160 atoms): 633 to 886 s each on 16 vCPUs (AMD EPYC, Intel Xeon)."]}